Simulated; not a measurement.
{"formula": "BaLa2In2Se7", "space_group": "Pbam", "property": "the gap and the moments in HISS, a hybrid with two range separations", "method": {"name": "a middle-range hybrid, starting from the crystal as relaxed in r²SCAN+rVV10", "program": "dft", "run_in": "HISS", "in_general": "HISS has exact exchange only at middle range (Lucero et al., 2012). Spin–orbit coupling and zero-point motion are left out. Allowing for those, in our tests it usually beat HSE06 in main-group semiconductors above 1.5 eV (tetrahedral ones mostly within 0.3), copper and silver halides, and wide-gap ionic crystals, though there it stays too narrow. Narrower gaps were too wide, and transition-metal oxides' by up to 3 eV. The DFT code gives the levels and the moments, and our own scripts find the band edges among them.", "caveats": ["The authors of HISS fitted its three parameters partly to the band gaps of a small set of solids, and this crystal may have been among them."]}, "notes": ["The DFT code calculated the crystal as relaxed in r²SCAN+rVV10, with no atom moved, in HISS, which has exact exchange only at middle range, on PBE: at most 36%, where two electrons are 0.8 Å apart, and none where they meet or are far apart."], "structure": {"cell": {"a": 12.138, "b": 12.955, "c": 4.207}, "sites": [["Ba", "2a", 0, 0, 0], ["La", "4g", 0.1184, 0.3566, 0], ["In", "4h", 0.2132, 0.6207, 0.5], ["Se", "2d", 0, 0.5, 0.5], ["Se", "4g", 0.1409, 0.717, 0], ["Se", "4h", 0.08, 0.1939, 0.5], ["Se", "4h", 0.2109, 0.9344, 0.5]], "relaxed_in": "r²SCAN+rVV10", "starting_structure": "a calculated one from the Open Quantum Materials Database"}, "values": {"band_gap_by_HISS_in_eV": 1.86, "excess_of_the_least_direct_gap_over_the_band_gap_by_HISS_in_eV": 0}, "notes_on_the_results": {"notes": ["Band gap (HISS): 1.86 eV, direct, at Γ. r²SCAN+rVV10's own gap is 1.17 eV, and direct."]}, "run_times": {"this_calculation": ["HISS single point with band energies (24 atoms, 24 k-points, bands at 3 k-points): 5.4 min on 32 vCPUs (AMD EPYC)."]}}